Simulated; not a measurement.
{"formula": "Ba2CaTe3", "space_group": "P-3m1", "property": "doping limits", "method": {"name": "r²SCAN+rVV10 supercells of the charged native defects, at one k-point, corrected for their size, and set against HSE06's band edges", "program": "VASP 6.6.1, with our DFT code for the band edges and the permittivity, and pydefect 0.10.1 for the correction", "known_error": "Where two crystals' limits differed by 0.75 eV or more, the one with the lower value had reached the higher measured carrier density in 26 of 26 p-type pairs, mostly against three oxides, and 36 of 47 n-type ones, and in wide gaps the limits can be too hopeful by 0.7 eV or more."}, "notes": ["The limits are from vacancies of Ba, Ca and Te; interstitial Ba, Ca and Te; the antisites Te on Ba, Te on Ca, Ba on Te and Ca on Te. Net charges are in brackets, with any spin. With its electrons paired, each is taken at its usual charges, or, if it has none, at growing charges of both signs, up to one that is too great for it, and beyond 4 only as far as its ions' full charges lead. Unpaired electrons are tried where one of those states has a level for them. A listed state needn't be the defect's stable one anywhere in the gap, and at a high charge may include carriers that the host traps beside it. The supercell has 48 atoms, and its images lie 9.6 Å apart. There, at one mean-value k-point, away from Γ, VASP relaxed 95 defect structures with PBEsol, and then, with r²SCAN+rVV10, each defect's best at each charge that it held. A relaxation stops, often at its first step in the second functional, once it is predicted to gain under 4 meV more in the first or 8 meV in the second, and that gain is counted. One that runs out of steps may have up to 50 meV left. The size correction (after Kumagai and Oba) uses a static permittivity of 11.4 to 11.5 by axis.", "A limit is the Fermi level at which the first of these native defects costs nothing, and says nothing of whether a dopant dissolves or is shallow.", "The remaining notes are on the crystal's structure and ground state.", "The gap in r²SCAN+rVV10 is typically 20 to 30% too narrow, by our tests.", "With spin–orbit coupling a gap in r²SCAN+rVV10 is usually too narrow, so it needn't be nearer the real one than the gap without."], "caution": "Some of these results are doubtful; see the notes after them.", "values": {"host_band_gap_eV": 2.18, "p_type_limit_above_valence_band_eV": -0.44, "n_type_limit_below_conduction_band_eV": -1.39, "growth_for_these_limits": "the best for each doping", "are_only_lower_bounds": true}, "structure": {"cell": {"a": 4.797, "c": 11.804}, "sites": [["Ba", "2d", "1/3", "2/3", 0.3227], ["Ca", "1a", 0, 0, 0], ["Te", "1b", 0, 0, 0.5], ["Te", "2d", "1/3", "2/3", 0.8551]], "relaxed_in": "r²SCAN+rVV10", "starting_structure": "a calculated one from the Open Quantum Materials Database"}, "ground_state": {"method": "r²SCAN+rVV10", "program": "our DFT code", "energy_above_hull_meV_per_atom": 24, "magnetic_order": "none"}, "notes_on_the_results": {"notes": ["Aligned by the mean electrostatic potential, HSE06's valence-band top lies 0.25 eV below r²SCAN+rVV10's, and its conduction-band bottom 0.19 eV above r²SCAN+rVV10's, whose gap is 1.73 eV with the supercell's settings. These values leave out spin–orbit coupling, which narrows the ground state's gap by 0.24 eV. The chemical potentials are bounded by the crystal's competing phases, calculated in our DFT code with r²SCAN+rVV10 at 0 K. Any lower form of its own formula is ignored. These energies put the crystal 24 meV per atom above its competing phases of other formulas, which is within the functional's error, so it is taken as level with them, which narrows the chemical potentials' range or fixes them.", "p-type limit: −0.44 eV, counted from the valence-band top into the gap, and so inside the band. Only with the Fermi level there would Te on Ca (2+) and the Te vacancy (2+) cost nothing. This is with chemical potentials, counted from the elements at 0 K, of −3.70 eV for Ba, −3.32 eV for Ca and −0.53 eV for Te, in equilibrium with solid BaTe from the Materials Project and solid CaTe from the Materials Project.", "In that growth, with the Fermi level at the valence-band top, the formation energies, in the order in which the donors would pin it, are 0.89 eV for Te on Ca (2+), 0.89 eV for the Te vacancy (2+), 0.94 eV for Te on Ba (2+), 1.41 eV for interstitial Ca (2+), 3.88 eV for Ca on Te (4+), 3.97 eV for Ba on Te (4+), 3.72 eV for Ca on Te (3+, spin 1/2), 4.22 eV for Ba on Te (3+, spin 1/2), 1.51 eV for Te on Ca (+, spin 1/2), 3.10 eV for interstitial Ba (2+), 1.57 eV for Te on Ba (+, spin 1/2), 1.97 eV for the Te vacancy (+, spin 1/2), 4.74 eV for Ca on Te (2+), 5.42 eV for Ba on Te (2+, spin 1), 3.58 eV for interstitial Ca (+, spin 1/2), 4.81 eV for interstitial Ba (+, spin 1/2), 6.44 eV for Ca on Te (+, spin 1/2) and 7.10 eV for Ba on Te (+, spin 3/2). Where a defect costs more at a greater charge, by these energies it never takes that charge with the Fermi level in the gap. Te on Ca (2+) has 6 Te at 3.12 Å, where Ca had 6 Te at 3.26 Å.", "n-type limit: −1.39 eV, counted from the conduction-band bottom into the gap, and so inside the band. Only with the Fermi level there would the Ba vacancy (2−) cost nothing. This is with chemical potentials, counted from the elements at 0 K, of −0.37 eV for Ba, 0.00 eV for Ca and −3.85 eV for Te, in equilibrium with elemental Ca, solid BaTe from the Materials Project and solid CaTe from the Materials Project.", "In that growth, with the Fermi level at the conduction-band bottom, the formation energies, in the order in which the acceptors would pin it, are 2.78 eV for the Ba vacancy (2−), 2.91 eV for Ca on Te (2−), 2.99 eV for the Ca vacancy (2−), 3.74 eV for Ba on Te (2−), 2.33 eV for Ca on Te (−, spin 1/2), 5.66 eV for interstitial Te (2−), 2.91 eV for Ba on Te (−, spin 1/2), 6.80 eV for Te on Ca (2−), 6.94 eV for Te on Ba (2−), 4.50 eV for the Ba vacancy (−, spin 1/2), 4.51 eV for the Ca vacancy (−, spin 1/2), 7.62 eV for Te on Ca (−, spin 1/2) and 7.98 eV for Te on Ba (−, spin 1/2). Where a defect costs more at a greater charge, by these energies it never takes that charge with the Fermi level in the gap. Around the Ba vacancy (2−), its 6 nearest Te (at first 3.47 Å away) move about 0.05 Å outwards.", "Te on Ba (4+), Te on Ba (3+), Te on Ca (4+) and Te on Ca (3+) are left out, since each doesn't hold that charge here, and takes electrons from the valence band or from distant atoms. The Te vacancy (2−), the Te vacancy (−), interstitial Te (−), Te on Ba (4−), Te on Ba (3−), Te on Ca (4−), Te on Ca (3−), Ba on Te (4−), Ba on Te (3−), Ca on Te (4−) and Ca on Te (3−) are left out, since each doesn't hold that charge here, and gives electrons to the conduction band or to distant atoms. Whether a defect holds a charge was tested only in PBEsol or r²SCAN, so a state that is left out might be held with the Fermi level between r²SCAN's band edge and HSE06's. Both limits lie beyond r²SCAN's own band edges, so such a state could pin the Fermi level sooner. A hole or an electron in a wide orbital that is made of a band's own states is taken to move with that band's edge from r²SCAN to HSE06. The formation energies above include that change, which is 0.19 eV for interstitial Ca (+, spin 1/2), 0.77 eV for Ba on Te (2−), 0.19 eV for Ba on Te (−, spin 1/2), 0.77 eV for Ca on Te (2−) and 0.39 eV for Ca on Te (−, spin 1/2). Far inside a band, a charge state that wasn't calculated can form first. So may one that the defect doesn't hold at the band's edge. Such a limit can therefore be too hopeful, by up to about 1 eV.", "A separate study of Ca on Ba found a state at a charge of +2 that isn't counted here. In the same growth it would put the p-type limit at −0.25 eV, so the one that is given may be too hopeful."]}, "run_times": {"this_property": ["Our DFT code, r²SCAN single point, 2 runs (6 atoms): 6 s (50 k-points) and 13 s (243 k-points) on 4 vCPUs (AMD EPYC).", "Our DFT code, r²SCAN single point with band energies, 2 runs (6 atoms, 50 k-points): 10 s (bands at 20 k-points) and 15 s (bands at 52 k-points) on 4 vCPUs (AMD EPYC).", "Our DFT code, HSE06 single point with band energies (6 atoms, 50 k-points, bands at 1 k-point): 29 s on 16 vCPUs (AMD EPYC).", "Our DFT code, r²SCAN single point with band energies (6 atoms, 72 k-points, bands at 4 k-points): 6 s on 4 vCPUs (AMD EPYC).", "Our DFT code, r²SCAN DFPT Γ-point phonons, permittivity and Born charges with their ground state (6 atoms, 72 k-points, further k-points of its own for the field's response): 21 s on 16 vCPUs (AMD EPYC).", "pydefect, finite-size charge corrections, 136 runs: 1 to 4 s each on 4 vCPUs, summing to 5.8 min.", "Its runs, timed or not, include those on the perfect crystal, and any on an element, but not those behind its hull of competing phases."]}}